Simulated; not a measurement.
{"formula": "YCr4Fe8", "space_group": "I4/mmm", "property": "electric field gradients and quadrupole couplings", "method": {"name": "r²SCAN", "program": "dft", "known_error": "In our tests on 74 crystals, none a known magnet or with a U, 83 quadrupole couplings lay typically 10% from the measured ones, but small ones can be far off, and in four salts with nearly degenerate d orbitals Fe's Mössbauer splittings were mostly 1.6 to 3 times too large."}, "notes": ["The gradients are for atoms at rest. Vzz is the tensor's principal value of largest size. A coupling is the size of eQVzz/h, for the isotope's tabulated quadrupole moment Q (Stone, IAEA, INDC(NDS)-0833, 2021). A site's number counts its element's sites in the structure's order.", "The gradients are those of the magnetic state, whose order, uneven filling of the orbitals or slight distortion can give a site a gradient or an asymmetry that the structure's symmetry forbids. Where it makes a site's atoms differ, the largest is given. An NQR line leaves out the hyperfine field of that order, which would split it.", "The remaining notes are on the crystal's structure and ground state.", "r²SCAN puts the magnetic metals Cr, Fe and Co too low in energy beside many of their compounds, so one that has been made can seem unstable, most of all where that element is among its competing phases.", "r²SCAN can give a metal moments that are too large, or that the real one lacks, and can choose the wrong order."], "caution": "Some of these results are doubtful; see the notes after them.", "structure": {"cell": {"a": 8.457, "c": 4.706}, "sites": [["Y", "2a", 0, 0, 0], ["Cr", "8i", 0.3745, 0, 0], ["Fe", "8f", 0.25, 0.25, 0.25], ["Fe", "8j", 0.2751, 0.5, 0]], "relaxed_in": "r²SCAN", "starting_structure": "a calculated one from the Materials Project"}, "values": {"sites": {"Y": {"Vzz_1e21_V_per_m2": -1.39, "asymmetry": 0.0}, "Cr": {"Vzz_1e21_V_per_m2": -1.9, "asymmetry": 0.22, "Vzz_axis": "at right angles to c", "isotope": "53Cr", "quadrupole_coupling_size_MHz": 6.89, "highest_NQR_line_MHz": 3.47}, "Fe1": {"Vzz_1e21_V_per_m2": -4.65, "asymmetry": 0.64}, "Fe2": {"Vzz_1e21_V_per_m2": -6.44, "asymmetry": 0.04}}}, "ground_state": {"method": "r²SCAN", "program": "dft", "energy_above_hull_meV_per_atom": 197, "magnetic_order": "ferrimagnetic"}, "notes_on_the_results": {"notes": ["By Löwdin's projections, Cr's d orbitals hold 5.25 electrons, and dxy + dx²−y² − (dxz + dyz)/2 − dz² is +0.06, with z along the axis of Vzz. These counts move charge from anions to cations, so they compare only between sites with like neighbours, and to about 0.03 electron. A positive imbalance makes Vzz more positive, but uneven p orbitals, which aren't counted, often outweigh it.", "At Y, Fe1 and Fe2, a coarser mesh of k-points may change the gradient by up to a quarter, or by 0.04 × 10²¹ V/m² where it is small.", "The remaining notes are on the crystal's structure and ground state.", "The search of magnetic orders also led to another form, with space group Fmm2 and 13.50 Å³ per atom, which is 39 meV per atom lower, and which the energy above the hull doesn't count."]}, "run_times": {"this_property": ["r²SCAN single point with electric field gradients, 2 runs (13 atoms, spin-polarised): 41 s (648 k-points) and 63 s (1,215 k-points) on 16 vCPUs (AMD EPYC).", "r²SCAN single point (13 atoms, 648 k-points, spin-polarised): 40 s on 16 vCPUs (AMD EPYC).", "Together these used 38 vCPU-minutes."]}}